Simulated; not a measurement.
{"formula": "FeIn2Se4", "space_group": "I-42m", "property": "refractive index and optical absorption", "method": {"name": "r²SCAN+rVV10 by independent particles, moved to HSE06's gap, without excitons, local fields, phonons or spin–orbit coupling", "program": "dft", "known_error": "We have no test on magnets, and in our tests on 54 other crystals with direct gaps over 1.2 eV, it missed the refractive index measured below the gap by 3% on average."}, "notes": ["Spin–orbit coupling, which is left out, may change the gap and this spectrum.", "HSE06 can open a false gap in a magnetic chalcogenide, pnictide or intermetallic compound of V, Cr, Fe, Co or Ni that is really a metal, or make a real gap far too wide: in one of our tests three times the measured one.", "The onsets share the error of HSE06's gap. In our tests on 44 magnetic insulators of 3d metals, HSE06 missed the measured gap, mostly an edge of absorption, by 0.7 eV on average, and was usually too wide.", "The remaining notes are on the crystal's structure and ground state.", "Without a U, the gap in r²SCAN+rVV10 of a compound with moments on an open d shell can be several times too narrow.", "r²SCAN+rVV10 can choose the wrong magnetic order, or give one to a crystal that really has none."], "caution": "Some of these results are doubtful; see the notes after them.", "values": {"refractive_index_at_long_wavelengths": 2.51, "electronic_permittivity": 6.28, "refractive_index_at_589_nm": 2.74, "refractive_index_at_589_nm_by_polarisation": {"across c": 2.72, "along c": 2.79}, "birefringence_at_long_wavelengths": 0.066, "birefringence_at_589_nm": 0.094, "abbe_number": null, "onset_of_direct_absorption_at_1_per_μm_eV": 2.23, "onset_above_band_gap_eV": 0.45, "onset_of_direct_absorption_at_10_per_μm_eV": 2.76, "direct_absorption_at_589_nm_per_μm": 0.51, "efficiency_of_an_ideal_solar_cell_0.5_μm_thick_by_direct_absorption_percent": 15.9}, "structure": {"cell": {"a": 5.763, "c": 11.462}, "sites": [["Fe", "2a", 0, 0, 0], ["In", "4d", 0, 0.5, 0.25], ["Se", "8i", 0.242, 0.242, 0.3909]], "relaxed_in": "r²SCAN+rVV10", "starting_structure": "a calculated one from the Alexandria database"}, "ground_state": {"method": "r²SCAN+rVV10", "program": "dft", "energy_above_hull_meV_per_atom": 14, "magnetic_order": "antiferromagnetic"}, "notes_on_the_results": {"notes": ["Every transition is moved up by 1.40 eV, which makes the least direct gap 1.84 eV, as in HSE06. The band gap in HSE06 is 1.79 eV, and without phonons nothing is absorbed between the two.", "The transition across r²SCAN+rVV10's least direct gap is weak: its Kane energy 2|p|²/m is 0.02 eV, as a mean over polarisations (0.03 across c and 0.00 along c). The first transition at that point whose mean Kane energy is 1 eV or more lies 0.85 eV higher.", "Direct absorption that is under 1 per μm, but can still matter in a thick piece, begins at the least direct gap of 1.84 eV.", "Some polarisation reaches 1 per μm at 2.09 eV, and at 2.57 eV all of them do, a spread of 0.48 eV. By axis, it is first reached at 2.19 eV across c and 2.46 eV along c.", "Up to 9 eV, the mean ε₂, smoothed, has peaks of 2.4 at 2.8 eV and 8.4 at 6.7 eV.", "Light of 589 nm lies above the direct gap, so the index there is the real part of a complex one, which we haven't tested and which can change fast with the wavelength. The mean index rises by 0.2393 from 656 to 486 nm, for an Abbe number of 7.3, which doesn't count, since the crystal absorbs at or near those wavelengths.", "Sunlight (AM1.5G) offers 20.0 mA/cm² above the band gap of 1.79 eV, of which a film 500 nm thick on a mirror, with no reflection at its front, absorbs 11.8 by direct transitions. With only the radiative loss of a perfect absorber with that gap, a film's efficiency would be 15.9%. That is as uncertain as the absorption near the edge.", "The shift exceeds the gap that it corrects, so the strength of the absorption near the edge is uncertain. Where that absorption is strong, the index is uncertain too, even at long wavelengths. In a magnet one shift for all transitions is crude, and those within an ion's own shell, which colour many such crystals, are missing.", "The order of its spins splits polarisations that the given structure makes alike, so the spread of the onsets is unsure, and the birefringence may owe something to that order."]}, "run_times": {"this_property": ["HSE06 single point with band energies (14 atoms, 25 k-points, bands at 5 k-points, spin-polarised): 1.9 min on 16 vCPUs (AMD EPYC).", "r²SCAN+rVV10 single point with independent-particle optics, 2 runs (14 atoms, 300 k-points, spin-polarised): 2.5 min (1 k-point for the optics, 29 empty bands) and 39 min (79 empty bands) on 16 vCPUs (AMD EPYC).", "Together these used 12 vCPU-hours."]}}